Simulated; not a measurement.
{"formula": "Ba2PtO3", "space_group": "Immm", "property": "elastic stiffness", "method": {"name": "r²SCAN, from the stresses under strains of about 1% with the atoms relaxed, at 0 K", "program": "dft", "known_error": "In our tests of r²SCAN on semiconductors and insulators without moments, the bulk modulus was typically 6% from the measured one (167 crystals), and the shear modulus 4%, mostly too high (57)."}, "notes": ["The constants are the independent ones, in Voigt's notation, with x along a and y in the plane of a and b.", "The first three moduli are a polycrystal's, as Hill's means of Reuss's and Voigt's bounds, and they give the sound speeds and the Debye temperature. The hydrostatic bulk modulus is a single crystal's, in the limit of zero pressure. The minimum conductivity is Cahill's estimate of what vibrations alone would carry in the same solid fully disordered, at high temperature, and isn't the crystal's.", "An elastically stable crystal can still have unstable vibrations.", "The values leave out spin–orbit coupling."], "caution": "The crystal's structure or ground state is in some doubt; see the notes after the results.", "structure": {"cell": {"a": 3.903, "b": 4.079, "c": 13.294}, "sites": [["Ba", "4i", 0, 0, 0.3548], ["Pt", "2a", 0, 0, 0], ["O", "2d", 0.5, 0, 0.5], ["O", "4i", 0, 0, 0.1554]], "relaxed_in": "r²SCAN", "starting_structure": "a calculated one, made by putting other elements into a structure from the Materials Project or the Crystallography Open Database and relaxing it with the learned potential PET-OMat"}, "values": {"bulk_modulus_GPa": 101, "shear_modulus_GPa": 49.5, "young_modulus_GPa": 128, "poisson_ratio": 0.29, "elastically_stable": true, "elastic_constants_GPa": {"C11": 132, "C12": 53.5, "C13": 67.6, "C22": 275, "C23": 43.9, "C33": 200, "C44": 42.2, "C55": 35.5, "C66": 40.6}, "density_g_per_cm3": 8.12, "hydrostatic_bulk_modulus_GPa": 98.0, "bulk_modulus_bounds_GPa": [98.0, 104], "shear_modulus_bounds_GPa": [45.8, 53.2], "universal_anisotropy_index": 0.87, "bulk_over_shear_modulus": 2.04, "young_moduli_along_x_y_z_GPa": [103, 252, 165], "linear_compressibilities_along_x_y_z_per_TPa": [5.31, 2.17, 2.72], "longitudinal_sound_speed_km_per_s": 4.53, "transverse_sound_speed_km_per_s": 2.47, "mean_sound_speed_km_per_s": 2.75, "debye_temperature_K": 315, "minimum_lattice_thermal_conductivity_W_per_m_K": 0.78}, "ground_state": {"method": "r²SCAN", "program": "dft", "energy_above_hull_meV_per_atom": 0, "magnetic_order": "none"}, "notes_on_the_results": {"notes": ["The remaining notes are on the crystal's structure and ground state.", "In r²SCAN, a gap as narrow as this crystal's is often half the real one, or less."]}, "run_times": {"this_property": ["r²SCAN relaxation in a fixed cell for the elastic constants, 6 runs (6 atoms, 17×17×17 k-mesh): from 2.2 min to 3.4 min (both of those: 4 steps) on 16 vCPUs (AMD EPYC), summing to 16 min."]}}